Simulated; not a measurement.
{"formula": "Zr2Co5GaB2", "space_group": "P4/mbm", "property": "electric field gradients and quadrupole couplings", "method": {"name": "r²SCAN", "program": "dft", "known_error": "In our tests on 74 crystals, none a known magnet or with a U, 83 quadrupole couplings lay typically 10% from the measured ones, but small ones can be far off, and in four salts with nearly degenerate d orbitals Fe's Mössbauer splittings were mostly 1.6 to 3 times too large."}, "notes": ["The gradients are for atoms at rest. Vzz is the tensor's principal value of largest size. A coupling is the size of eQVzz/h, for the isotope's tabulated quadrupole moment Q (Stone, IAEA, INDC(NDS)-0833, 2021). A site's number counts its element's sites in the structure's order.", "At Zr, Co1, Co2 and B, a coarser mesh of k-points may change the gradient by up to a quarter, or by 0.04 × 10²¹ V/m² where it is small.", "The gradients are those of the magnetic state, whose order, uneven filling of the orbitals or slight distortion can give a site a gradient or an asymmetry that the structure's symmetry forbids. Where it makes a site's atoms differ, the largest is given. An NQR line leaves out the hyperfine field of that order, which would split it.", "The remaining notes are on the crystal's structure and ground state.", "r²SCAN puts the magnetic metals Cr, Fe and Co too low in energy beside many of their compounds, so one that has been made can seem unstable, most of all where that element is among its competing phases.", "r²SCAN can give a metal moments that are too large, or that the real one lacks, and can choose the wrong order."], "caution": "Some of these results are doubtful; see the notes after them.", "values": {"sites": {"Zr": {"Vzz_1e21_V_per_m2": -7.52, "asymmetry": 0.53, "isotope": "91Zr", "quadrupole_coupling_size_MHz": 32.0, "highest_NQR_line_MHz": 9.15}, "Co1": {"Vzz_1e21_V_per_m2": -2.8, "asymmetry": 0.23, "isotope": "59Co", "quadrupole_coupling_size_MHz": 28.4, "highest_NQR_line_MHz": 6.06}, "Co2": {"Vzz_1e21_V_per_m2": -1.87, "asymmetry": 0.35, "isotope": "59Co", "quadrupole_coupling_size_MHz": 18.9, "highest_NQR_line_MHz": 4.01}, "Ga": {"Vzz_1e21_V_per_m2": 4.44, "asymmetry": 0.0, "Vzz_axis": "along c", "isotope": "69Ga", "quadrupole_coupling_size_MHz": 18.4, "highest_NQR_line_MHz": 9.18}, "B": {"Vzz_1e21_V_per_m2": -0.14, "asymmetry": 0.99, "isotope": "11B", "quadrupole_coupling_size_MHz": 0.136, "highest_NQR_line_MHz": 0.078}}}, "structure": {"cell": {"a": 8.717, "c": 3.024}, "sites": [["Zr", "4g", 0.1769, 0.6769, 0], ["Co", "2c", 0, 0.5, 0.5], ["Co", "8j", 0.0684, 0.2234, 0.5], ["Ga", "2a", 0, 0, 0], ["B", "4g", 0.3812, 0.8812, 0]], "relaxed_in": "r²SCAN", "starting_structure": "a calculated one from the Alexandria database"}, "ground_state": {"method": "r²SCAN", "program": "dft", "energy_above_hull_meV_per_atom": 33, "magnetic_order": "antiferromagnetic"}, "notes_on_the_results": {"notes": ["By Löwdin's projections, Ga's p orbital along the axis of Vzz holds 0.79 electrons, and the two across it 0.95 each on average. These counts move charge from anions to cations, so they compare only between sites with like neighbours, and to about 0.03 electron. In our tests an imbalance of under 0.2 electron followed the gradient poorly.", "Where the asymmetry is near 1, Vzz's sign and axis say little."]}, "run_times": {"this_property": ["r²SCAN single point with electric field gradients, 2 runs (40 atoms, spin-polarised): 78 s (175 k-points) and 2.0 min (250 k-points) on 16 vCPUs (AMD EPYC).", "r²SCAN single point (40 atoms, 200 k-points, spin-polarised): 4.8 min on 16 vCPUs (Intel Xeon).", "Together these used 2.2 vCPU-hours."]}}